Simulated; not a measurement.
{"material": "amorphous SiO₂/largely crystalline HfO₂ with an oxide layer of Mo, at 10.9×10¹⁴ cations/cm²", "family": "thinner and thicker dipole layers between amorphous silica and largely crystalline hafnia", "design": {"dopant": "Mo", "codopant": null, "share": 50, "cations": 12}, "added_cations_1e14_per_cm2": {"Mo": 10.88}, "method": "Learned potentials made this structure. NEP89 quenched the two films, and PET-MAD relaxed them, and then, with every mass set to 25 u, melted the middle of the stack at 5000 K, held it at 3200 K for 4.5 ps, cooled it to 1400 K in 9 ps and then to 100 K, and relaxed it. r²SCAN at 500 eV (PAW, Γ point, dipole correction) then relaxed it for up to 12 steps, towards 0.12 eV/Å. Atoms tagged 0 stayed where the potentials put them, and those tagged 2 moved as one body. The undoped stacks' and crystalline oxides' values were calculated beforehand in the DFT code, with the same PAW files. A threshold shift is the vacuum step of a blank, which is the same stack with a layer of HfO₂, less this stack's. The blank's layer has as many cations as this one. What HSE06 adds to the blank is taken from a blank with eight. No cell was tested for whether bonds still join the silica to the hafnia.", "check_against_measurements": "At this dose the method failed its check. With La, Al and Y, mean shifts from the blank were 0.37 V off, where predicting no shift gives 0.29, though the three came out in the measured order. From the stack with no layer, which wasn't the check's zero, they were 0.20 V off. The measured values were interpolated or scaled from other doses, and the other elements and quantities are unchecked at this one. No measured shift was compared for Mo.", "limits": "There is no silicon channel, gate metal or fixed charge, and the layer was put at the interface by hand. The potentials have no explicit long-range electrostatics. PET-MAD's energies favour large dipoles more than r²SCAN's do, so it probably exaggerates differences between layers. The slab's free faces can set its gap. The melt's height is fixed by an assumed volume for each oxide, which the added thickness mostly repeats.", "note": "This is one small glass. Its step scatters from glass to glass by 0.6 to 1.2 V, depending on the layer, so only the mean of many is a prediction. A state's shares are as the DFT code divides it among the atoms, and another division would give other shares.", "zero_of_the_shifts": "The blank only adds HfO₂ to HfO₂, which should shift nothing, yet its vacuum step lies 0.41 ± 0.05 V from that of the stack with no layer, for an unknown cause. So the zero of these shifts is unsure by about that much, and those from the blank were mostly more negative than the measured ones.", "threshold_shift_of_all_cells_V": {"mean": -0.455, "standard_error": 0.092, "cells": 126, "mean_from_the_stack_with_no_layer": -0.041}, "r2SCAN": {"vacuum_step_hafnia_less_silica_eV": -2.199, "slab_gap_eV": 2.2, "highest_filled_state_shares": {"Si": 0.04, "O": 0.96, "Hf": 0.0, "Mo": 0.0}, "lowest_empty_state_shares": {"Si": 0.0, "O": 0.38, "Hf": 0.01, "Mo": 0.61}, "threshold_shift_V": 0.586, "largest_force_left_eV_per_angstrom": 0.174, "dopants": {"Mo": {"effective_coordination_number": 3.82, "oxygen_bond_angstrom": 1.779, "share_of_its_oxygens_on_Si": 0.05, "share_of_its_oxygens_on_Hf": 0.25}}, "Si_O_Si_bridges": 47, "oxygens_on_one_Si": 2, "O_O_bonds": 0}, "structure_from_the_learned_potentials": {"cell_angstrom": [10.5, 10.5, 33.0], "elements": "Si O Si O O Si Si O Si O O O O Si O Si O O O O Si O Si O O Si Si Si O O O O Si O O Si O O O Si O O O Si O Si O O O O O O O Si Si O O O O O O O Si Si Si O Si O O Si O O Hf Hf Hf Hf Hf O O O Hf Hf O Hf Hf O O O O O O Hf O O O O O O Hf Hf O Hf O O O O O O Hf O O O Hf O Hf O Hf Hf O O O O O Hf O Hf O O O O O Hf Hf O Hf Hf O O O O O O O O O O Mo Mo O O O O O O O O Mo O O Mo O O O O O O O O Mo O O Mo O O O O O O O Mo Mo Mo Mo O Mo O Mo O O O O O", "tags": "111100101001000000000101111000010101001010100010101100110001111111110011222122222111221121121212111112121112121222121121221212121221122121112122111111111111111111111111111111111111111111111111", "positions_angstrom": [[7.129, 4.797, 9.046], [5.07, 2.385, 11.824], [1.364, 0.808, 12.862], [1.381, 9.676, 12.845], [0.617, 8.298, 5.745], [5.634, 7.336, 8.425], [5.625, 3.874, 11.408], [6.863, 6.361, 8.875], [0.098, 8.888, 12.192], [8.092, 10.269, 7.821], [0.619, 5.64, 5.88], [4.916, 8.123, 9.634], [3.835, 1.949, 5.254], [0.667, 4.243, 6.71], [4.625, 6.351, 7.599], [8.202, 0.136, 6.226], [4.425, 3.103, 7.496], [7.179, 9.641, 5.414], [0.771, 4.534, 8.309], [8.822, 2.155, 8.455], [4.677, 1.736, 8.334], [5.919, 4.001, 9.797], [8.435, 2.931, 7.088], [2.517, 9.443, 9.749], [7.099, 4.111, 12.078], [3.21, 5.921, 11.34], [3.999, 1.278, 11.245], [1.352, 7.004, 6.34], [7.817, 1.752, 6.103], [5.42, 7.312, 5.253], [9.778, 3.491, 6.388], [0.102, 9.059, 10.554], [3.579, 0.453, 5.897], [9.389, 2.884, 11.043], [2.006, 3.444, 6.278], [3.798, 8.828, 10.579], [9.753, 10.49, 5.746], [1.272, 7.04, 7.974], [3.367, 7.555, 11.531], [5.799, 8.831, 5.819], [4.426, 10.178, 11.303], [2.869, 7.014, 5.792], [1.38, 1.555, 14.294], [7.788, 0.97, 8.869], [6.238, 1.427, 8.658], [0.658, 9.84, 6.242], [8.424, 4.871, 9.979], [2.009, 0.063, 5.688], [0.316, 6.179, 10.31], [0.725, 9.852, 7.851], [8.347, 0.615, 10.357], [10.362, 1.016, 12.28], [3.978, 0.544, 7.475], [3.627, 3.347, 6.1], [0.412, 5.951, 11.92], [0.5, 0.96, 9.816], [5.976, 8.555, 7.412], [4.214, 4.76, 5.501], [7.401, 4.099, 7.611], [3.536, 3.309, 18.352], [0.27, 7.364, 12.644], [3.834, 1.75, 9.705], [8.608, 4.216, 11.442], [1.311, 5.853, 9.097], [9.758, 1.359, 10.824], [4.52, 5.038, 11.738], [0.981, 9.929, 9.461], [9.644, 5.048, 12.37], [4.566, 9.791, 5.336], [4.319, 6.324, 5.996], [9.506, 0.726, 17.48], [2.791, 5.664, 9.763], [6.909, 4.355, 26.215], [9.497, 2.602, 27.314], [4.246, 9.604, 27.307], [2.585, 4.548, 22.127], [9.499, 9.602, 27.311], [8.35, 0.855, 27.739], [5.5, 6.103, 25.731], [2.778, 6.104, 25.926], [1.663, 4.355, 26.218], [5.305, 5.896, 23.636], [1.908, 2.554, 22.3], [0.322, 2.501, 23.628], [9.496, 6.101, 27.313], [5.54, 4.358, 27.69], [1.613, 4.188, 20.178], [9.522, 4.087, 23.476], [0.29, 7.857, 27.68], [6.343, 7.838, 23.974], [7.081, 7.838, 17.458], [1.663, 7.855, 26.21], [6.59, 6.042, 22.139], [8.348, 4.355, 27.742], [7.826, 1.954, 13.631], [0.289, 4.35, 27.688], [1.264, 6.089, 22.067], [1.472, 4.449, 24.056], [2.326, 7.91, 22.18], [2.91, 0.711, 22.431], [4.082, 0.946, 24.085], [6.912, 7.85, 26.212], [4.306, 4.028, 23.177], [2.776, 2.607, 25.93], [9.585, 0.993, 23.122], [3.901, 5.07, 20.533], [6.899, 10.396, 17.046], [0.251, 2.597, 25.732], [5.545, 2.436, 23.606], [8.03, 6.101, 25.92], [6.942, 9.575, 22.134], [5.497, 2.613, 25.73], [6.913, 0.855, 26.212], [2.776, 9.606, 25.918], [10.43, 9.726, 23.536], [5.539, 0.856, 27.679], [7.0, 0.843, 21.178], [5.474, 9.818, 23.614], [8.35, 7.848, 27.739], [6.698, 4.327, 24.094], [8.025, 2.606, 25.925], [3.099, 7.858, 27.737], [1.432, 0.776, 24.138], [4.246, 2.606, 27.316], [3.872, 9.228, 22.516], [1.66, 0.854, 26.212], [6.743, 0.827, 24.171], [3.099, 0.853, 27.738], [1.34, 7.863, 23.971], [0.248, 9.606, 25.726], [5.54, 7.855, 27.683], [7.868, 7.748, 22.336], [7.928, 4.466, 22.301], [3.099, 4.358, 27.747], [4.248, 6.105, 27.316], [0.009, 6.087, 23.614], [5.499, 9.6, 25.723], [7.134, 2.601, 22.206], [1.379, 7.93, 20.282], [3.635, 6.494, 22.819], [0.255, 6.1, 25.733], [6.716, 5.3, 18.355], [0.29, 0.85, 27.686], [8.022, 9.602, 25.93], [3.126, 0.85, 20.278], [7.397, 4.259, 15.01], [7.111, 3.591, 19.04], [0.323, 6.496, 17.121], [1.449, 5.255, 17.698], [9.11, 9.27, 12.787], [2.578, 1.428, 12.0], [9.121, 6.143, 22.153], [3.259, 6.565, 15.416], [0.218, 9.968, 15.629], [8.045, 1.907, 19.733], [9.584, 8.932, 21.582], [10.412, 8.895, 19.917], [3.829, 0.207, 14.597], [1.666, 7.925, 17.24], [2.914, 4.693, 19.066], [4.589, 8.751, 16.38], [1.427, 9.806, 22.142], [5.143, 1.072, 22.001], [1.545, 1.455, 17.093], [9.224, 8.001, 23.866], [8.225, 4.34, 20.27], [7.371, 2.551, 17.504], [6.37, 9.72, 14.464], [7.698, 2.615, 15.184], [5.701, 3.117, 19.82], [4.2, 0.659, 17.313], [7.98, 0.602, 18.226], [6.685, 7.783, 12.329], [5.873, 0.348, 19.534], [3.812, 8.943, 19.02], [3.836, 6.251, 18.093], [0.548, 10.362, 19.437], [1.923, 5.403, 12.215], [9.501, 2.439, 15.685], [5.166, 0.094, 15.598], [0.43, 1.141, 15.861], [7.56, 8.551, 13.551], [3.417, 7.466, 16.819], [7.682, 7.392, 20.15], [4.152, 0.119, 19.021], [8.316, 9.947, 19.572], [7.854, 6.796, 18.497], [9.764, 7.882, 18.447], [9.194, 5.719, 17.62], [5.914, 1.727, 15.425], [8.014, 7.358, 14.65], [0.23, 6.355, 15.468]]}, "structure_after_r2SCAN": {"cell_angstrom": [10.5, 10.5, 33.0], "elements": "Si O Si O O Si Si O Si O O O O Si O Si O O O O Si O Si O O Si Si Si O O O O Si O O Si O O O Si O O O Si O Si O O O O O O O Si Si O O O O O O O Si Si Si O Si O O Si O O Hf Hf Hf Hf Hf O O O Hf Hf O Hf Hf O O O O O O Hf O O O O O O Hf Hf O Hf O O O O O O Hf O O O Hf O Hf O Hf Hf O O O O O Hf O Hf O O O O O Hf Hf O Hf Hf O O O O O O O O O O Mo Mo O O O O O O O O Mo O O Mo O O O O O O O O Mo O O Mo O O O O O O O Mo Mo Mo Mo O Mo O Mo O O O O O", "tags": "111100101001000000000101111000010101001010100010101100110001111111110011222122222111221121121212111112121112121222121121221212121221122121112122111111111111111111111111111111111111111111111111", "positions_angstrom": [[7.133, 4.794, 9.048], [5.082, 2.351, 11.818], [1.403, 0.711, 12.864], [1.458, 9.591, 12.716], [0.617, 8.298, 5.745], [5.634, 7.336, 8.425], [5.647, 3.838, 11.412], [6.863, 6.361, 8.875], [0.152, 8.791, 12.151], [8.092, 10.269, 7.821], [0.619, 5.64, 5.88], [4.927, 8.11, 9.651], [3.835, 1.949, 5.254], [0.667, 4.243, 6.71], [4.625, 6.351, 7.599], [8.202, 0.136, 6.226], [4.425, 3.103, 7.496], [7.179, 9.641, 5.414], [0.771, 4.534, 8.309], [8.822, 2.155, 8.455], [4.677, 1.736, 8.334], [5.937, 3.986, 9.806], [8.435, 2.931, 7.088], [2.498, 9.38, 9.754], [7.12, 4.028, 12.102], [3.235, 5.877, 11.322], [3.999, 1.258, 11.242], [1.352, 7.004, 6.34], [7.817, 1.752, 6.103], [5.42, 7.312, 5.253], [9.778, 3.491, 6.388], [0.069, 8.983, 10.524], [3.579, 0.453, 5.897], [9.423, 2.845, 11.069], [2.006, 3.444, 6.278], [3.787, 8.795, 10.583], [9.753, 10.49, 5.746], [1.272, 7.04, 7.974], [3.384, 7.51, 11.536], [5.799, 8.831, 5.819], [4.402, 10.152, 11.303], [2.869, 7.014, 5.792], [1.505, 1.183, 14.406], [7.788, 0.97, 8.869], [6.238, 1.427, 8.658], [0.658, 9.84, 6.242], [8.424, 4.835, 9.993], [2.009, 0.063, 5.688], [0.337, 6.144, 10.308], [0.725, 9.852, 7.851], [8.354, 0.606, 10.362], [10.391, 0.983, 12.337], [3.978, 0.544, 7.475], [3.627, 3.347, 6.1], [0.451, 5.869, 11.903], [0.509, 0.9, 9.867], [5.976, 8.555, 7.412], [4.214, 4.76, 5.501], [7.401, 4.099, 7.611], [4.436, 2.747, 18.808], [0.344, 7.282, 12.64], [3.827, 1.734, 9.707], [8.617, 4.168, 11.449], [1.328, 5.844, 9.083], [9.771, 1.313, 10.869], [4.549, 5.012, 11.734], [0.969, 9.878, 9.457], [9.665, 5.005, 12.366], [4.566, 9.791, 5.336], [4.319, 6.324, 5.996], [10.167, -0.09, 17.816], [2.811, 5.652, 9.746], [7.719, 3.355, 26.748], [10.307, 1.602, 27.846], [5.056, 8.604, 27.839], [3.385, 3.571, 22.68], [10.309, 8.602, 27.844], [9.16, -0.145, 28.272], [6.31, 5.103, 26.263], [3.588, 5.104, 26.459], [2.473, 3.355, 26.75], [6.111, 4.907, 24.164], [2.717, 1.571, 22.88], [1.124, 1.505, 24.168], [10.306, 5.101, 27.846], [6.35, 3.358, 28.222], [2.503, 3.094, 20.734], [10.343, 3.09, 23.974], [1.1, 6.857, 28.212], [7.157, 6.846, 24.502], [7.609, 7.06, 18.106], [2.473, 6.855, 26.742], [7.378, 5.048, 22.659], [9.158, 3.355, 28.274], [7.939, 1.94, 13.824], [1.099, 3.35, 28.22], [2.046, 5.11, 22.573], [2.29, 3.479, 24.58], [3.135, 6.913, 22.688], [3.698, -0.282, 22.979], [4.897, -0.048, 24.617], [7.722, 6.85, 26.744], [5.153, 3.045, 23.607], [3.586, 1.607, 26.462], [10.404, 0.003, 23.691], [4.517, 4.516, 21.07], [7.511, 9.661, 17.457], [1.061, 1.597, 26.264], [6.369, 1.441, 24.123], [8.84, 5.101, 26.452], [7.712, 8.598, 22.633], [6.307, 1.613, 26.263], [7.723, -0.145, 26.744], [3.586, 8.605, 26.451], [11.242, 8.738, 24.077], [6.349, -0.144, 28.211], [7.745, -0.144, 21.62], [6.275, 8.831, 24.133], [9.16, 6.848, 28.272], [7.509, 3.326, 24.622], [8.835, 1.606, 26.458], [3.909, 6.858, 28.269], [2.251, -0.227, 24.676], [5.056, 1.606, 27.849], [4.67, 8.241, 23.024], [2.47, -0.146, 26.745], [7.544, -0.17, 24.708], [3.909, -0.147, 28.27], [2.145, 6.878, 24.485], [1.058, 8.606, 26.258], [6.35, 6.855, 28.215], [8.646, 6.772, 22.864], [8.726, 3.466, 22.821], [3.909, 3.358, 28.279], [5.058, 5.105, 27.848], [0.81, 5.11, 24.134], [6.309, 8.6, 26.256], [7.95, 1.581, 22.725], [2.07, 7.001, 20.785], [4.39, 5.517, 23.498], [1.065, 5.1, 26.265], [7.44, 4.46, 18.938], [1.1, -0.15, 28.218], [8.832, 8.602, 26.462], [3.837, 0.03, 20.847], [7.761, 3.743, 15.833], [7.783, 2.726, 19.618], [0.974, 5.646, 17.593], [2.024, 4.492, 18.449], [9.215, 9.161, 12.883], [2.598, 1.418, 12.041], [9.898, 5.162, 22.706], [3.99, 5.867, 15.941], [0.821, 9.331, 15.733], [8.719, 1.004, 20.211], [10.31, 8.036, 22.078], [11.125, 7.99, 20.423], [4.203, -0.346, 15.228], [2.232, 7.134, 17.671], [3.597, 3.947, 19.618], [5.158, 8.137, 16.849], [2.225, 8.798, 22.674], [5.931, 0.084, 22.529], [2.037, 0.905, 17.147], [10.036, 7.026, 24.373], [9.005, 3.386, 20.797], [7.956, 1.712, 18.087], [6.709, 9.148, 14.807], [7.981, 2.102, 15.502], [6.401, 2.306, 20.49], [4.774, 0.027, 17.887], [8.661, -0.207, 18.613], [7.159, 7.121, 12.751], [6.518, -0.585, 20.025], [4.327, 8.184, 19.398], [4.447, 5.59, 18.603], [1.254, 9.467, 19.962], [1.958, 5.315, 12.188], [9.702, 1.559, 15.926], [5.611, -0.562, 16.091], [0.836, 0.503, 16.024], [7.976, 8.117, 13.839], [4.035, 6.783, 17.34], [8.448, 6.476, 20.696], [4.792, -0.67, 19.527], [8.992, 9.107, 19.972], [8.517, 5.99, 19.0], [10.418, 6.995, 18.958], [9.766, 4.989, 17.884], [6.386, 1.088, 15.94], [8.753, 7.116, 14.949], [1.09, 5.341, 15.964]]}, "run_times": ["melt and quench of 2 cells with the learned potential PET-MAD, 64 runs (192 atoms): 2,609 to 7,186 s each on 4 vCPUs (AMD EPYC, Intel Xeon).", "r²SCAN relaxation, 127 runs (192 atoms): 134 to 1,825 s each on 16 vCPUs (AMD EPYC, Intel Xeon).", "HSE06 single point, 4 runs (192 atoms): 673 to 874 s each on 16 vCPUs (AMD EPYC)."]}